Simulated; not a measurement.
{"formula": "Sb2Se3", "space_group": "Pnma", "property": "point defect", "of": {"defect": "interstitial H"}, "method": {"name": "HSE06 supercell at one k-point, with the atoms held where r²SCAN+rVV10 left them after a search in PBEsol, and corrected for its size", "program": "VASP 6.6.1, with our DFT code for the band gap and the permittivities, and pydefect 0.10.1 for the correction", "known_error": "Hydrogen's levels were 0.09 eV from measured ones on average in eight semiconductors."}, "notes": ["Charges from +1 to −1 were calculated, in a supercell of 60 atoms whose images lie 11.5 Å apart. There, at one mean-value k-point, away from Γ, VASP relaxed twelve defect structures with PBEsol, and then, with r²SCAN+rVV10, the best at each charge that the defect held. A relaxation stops, often at its first step in the second functional, once it is predicted to gain under 4 meV more in the first or 8 meV in the second, and that gain is counted. One that runs out of steps may have up to 50 meV left. The size correction (after Kumagai and Oba) uses a static permittivity of 11.5 to 16.3 by axis.", "Only its likeliest places were calculated, so a lower one may have been missed. Only the nearest neighbours are listed, so longer bonds may be left out.", "A shallow level's depth isn't the hybrid's own, since the model takes its mass and permittivity from the study in r²SCAN.", "The remaining notes are on the crystal's structure and ground state.", "A crystal with this formula and space group has been made, but this one began from another, predicted structure, and needn't have the same arrangement of atoms.", "Without spin–orbit coupling, a narrow gap in r²SCAN+rVV10 of a compound of Sb, Te, Hg or Tl can be too wide as well as too narrow."], "caution": "Some of these results are doubtful; see the notes after them.", "values": {"host_band_gap_eV": 0.89, "stable_charges": [1, 0], "transition_levels": [{"charges": "+1/0", "above_valence_band_eV": 0.87, "below_conduction_band_eV": 0.01, "kind": "shallow donor"}]}, "structure": {"cell": {"a": 12.557, "b": 3.818, "c": 12.446}, "sites": [["Sb", "4c", 0.0339, 0.25, 0.2383], ["Sb", "4c", 0.2453, 0.25, 0.442], ["Se", "4c", 0.1109, 0.25, 0.961], ["Se", "4c", 0.2403, 0.25, 0.2336], ["Se", "4c", 0.485, 0.25, 0.8837]], "relaxed_in": "r²SCAN+rVV10", "starting_structure": "a calculated one from the Alexandria database"}, "ground_state": {"method": "r²SCAN+rVV10", "program": "our DFT code", "energy_above_hull_meV_per_atom": 67, "magnetic_order": "none"}, "notes_on_the_results": {"notes": ["The perfect crystal gains by a distortion that a defect or a carrier set off in another calculation, so it is probably unstable at 0 K, and these numbers are for the undistorted form.", "VASP then ran HSE06 on four of the defect's structures and on the perfect cell, with the atoms held. Those are the states that were stable in r²SCAN or might become so, and the hybrid hasn't tested any other charge. The valence-band top is the perfect cell's highest level, moved by r²SCAN's step from its k-point to the true top, and the gap of 0.9 eV is HSE06's by our DFT code. These values leave out spin–orbit coupling, which narrows the ground state's gap by 0.07 eV.", "As the Fermi level rises through the gap, the defect's charge goes from +1 to 0. (+1/0) is shallow: no deeper state of its electron was found, and a hydrogen-like model with a calculated band mass of 0.17 free-electron masses binds it by roughly 0.013 eV. No negative state was found to be stable in the gap (though −1 misses by only 0.01 eV).", "Counting from the valence-band top, the study from r²SCAN+rVV10's energies, in the same gap, has (+1/−1) at 0.77 eV.", "At a charge of +1, it has 1 Se at 1.56 Å.", "The remaining notes are on the crystal's structure and ground state.", "The crystal lies 67 meV per atom above another structure of this formula, a measured one (COD 1537807) in space group Pnma too but with its atoms arranged differently."]}, "run_times": {"this_property": ["Our DFT code, r²SCAN single point (20 atoms, 20 k-points): 20 s on 4 vCPUs (AMD EPYC).", "Our DFT code, r²SCAN single point (20 atoms, 90 k-points): 13 s on 16 vCPUs (AMD EPYC).", "Our DFT code, r²SCAN single point with band energies (20 atoms, 40 k-points, bands at 74 k-points): 32 s on 16 vCPUs (AMD EPYC).", "Our DFT code, r²SCAN single point with band energies, 2 runs (20 atoms, bands at 4 k-points): 17 s (32 k-points) and 30 s (40 k-points) on 4 vCPUs (AMD EPYC).", "Our DFT code, HSE06 single point with band energies (20 atoms, 32 k-points, bands at 1 k-point): 3.0 min on 32 vCPUs (AMD EPYC).", "Our DFT code, r²SCAN DFPT Γ-point phonons, permittivity and Born charges with their ground state (20 atoms, 90 k-points, further k-points of its own for the field's response): 4.6 min on 16 vCPUs (Intel Xeon).", "pydefect, finite-size charge corrections, 19 runs: 2 to 4 s each on 4 vCPUs, summing to 44 s.", "Its runs, timed or not, include those on the perfect crystal, and the semilocal search for the defect's structures."]}}